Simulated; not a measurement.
{"formula": "SrWF6", "space_group": "P-1", "property": "lattice thermal conductivity", "of": {"temperature_K": 600}, "method": {"name": "the phonons' Boltzmann equation with three-phonon, four-phonon and isotope scattering but none by spins, and wave-like tunnelling between branches, on forces from r²SCAN+U", "program": "The DFT code, phono3py 4.13 and FourPhonon 1.3, with our own scripts for the force constants", "known_error": "In our tests near 300 K, some in PBEsol, crystals that were too anharmonic for this method or had imaginary modes came out at 0.3 to 4 times the measured value."}, "notes": ["The crystal is taken as perfectly ordered, and any mixing of its elements on one kind of site, as in a solid solution, would usually lower the conductivity, and greatly if their masses differ widely.", "The forces are those of the antiferromagnetic state that was calculated, at 0 K. Heat that the spins carry is left out, and so is their scattering of phonons. That scattering would lower the lattice's part, above all where the spins are disordered. In our test at 300 K, MnF₂, MnO and MnTe, and NiO and Fe₂O₃ with a U, came out at 0.7 to 1.4 times their measured conductivities, but Cr₂O₃ at 3.4 times.", "An element's sites are numbered in the order in which the structure lists them.", "Wavevectors q are in the reciprocal axes of the conventional cell.", "The values leave out spin–orbit coupling.", "The remaining notes are on the crystal's structure and ground state.", "The gap in r²SCAN+U may be too narrow, but a U on Mo or W can also open a gap in a crystal that is really a metal.", "The magnetic orders were compared without spin–orbit coupling, which is strong on W, and can change which is lowest.", "r²SCAN+U can choose the wrong magnetic order, or give one to a crystal that really has none."], "caution": "Some of these results are doubtful; see the notes after them.", "values": {"conductivity_W_per_m_K": null}, "structure": {"cell": {"a": 4.486, "b": 5.616, "c": 5.442, "alpha": 74.09, "beta": 81.01, "gamma": 71.07}, "sites": [["Sr", "1a", 0, 0, 0], ["W", "1h", 0.5, 0.5, 0.5], ["F", "2i", 0.2078, 0.7583, 0.671], ["F", "2i", 0.182, 0.5472, 0.2699], ["F", "2i", 0.4534, 0.1815, 0.7776]], "relaxed_in": "r²SCAN+U (U = 3 eV on W)", "starting_structure": "a calculated one from the Alexandria database"}, "ground_state": {"method": "r²SCAN+U", "program": "dft", "energy_above_hull_meV_per_atom": 0, "magnetic_order": "antiferromagnetic"}, "notes_on_the_results": {"notes": ["The conductivity isn't settled, since at 600 K the calculated widths of its phonons are on average 16.3% of their frequencies, counting none as over 100%, and we trust this perturbation theory only up to 8%. Without four-phonon scattering, whose calculated rates are unsure once they are so high, the mean width would be 10.1%. The fitted force constants give no imaginary phonon.", "The solution itself came to 1.09 W/(m K), as a mean over directions. That and the figures below may be far off, and count as no values. In our tests, crystals that were too anharmonic mostly came out at 0.4 to 0.9 times their measured conductivities, but CuI at 4 times. The force constants were fitted to the forces in 86 randomly displaced supercells, with Born charges found by perturbation theory with PBEsol+U, on the crystal as relaxed in that, with a U of 6.2 eV on W.", "By direction, the solution came to 0.89 W/(m K) along a, 1.13 along b and 1.08 along c, and its principal values are 0.81, 1.19 and 1.27. The lowest lies 28° from a.", "The heat capacity is 2.55 MJ/(m³ K). In displacements as large as classical thermal motion's, the cubic forces are 29% of the harmonic ones. The strongest bonds set that figure, which says little of a loosely held atom. Over all the modes, most of which carry little heat, the phonons' widths are on average 16.3% of their frequencies, and would be 10.1% without four-phonon scattering. Four-phonon collisions make 32% of the scattering of those that carry the heat.", "Half of the heat is carried by phonons below 38 cm⁻¹, and nine tenths below 172, in a spectrum that reaches 632 and whose widest gap runs from 338 to 418. Half is carried by free paths of over 3.9 nm, in modes that hold 1.1% of the heat capacity. Half is carried by phonons that are faster than 2.6 km/s, and half by those that live longer than 1.4 ps. These medians follow whichever modes still carry the heat, so more scattering can raise them.", "By frequency, in steps of 50 cm⁻¹ from zero, the shares of the heat are 66, 19, 4, 2, 2, 1, 1, 0 and 1%, with 5% above 450. By branch, counted from the lowest at each wavevector, the first 6 carry 31, 30, 20, 2, 2 and 1%, and the other 18 together 13%.", "These are the 8 modes with the largest shares of the heat on this mesh of 1,287 wavevectors, each with its number of equivalent wavevectors, its frequency, speed and lifetime, and their joint share: branch 3 at q = (0, 0, 1/11), ×2, 23 cm⁻¹, 4.8 km/s, 9.6 ps, 2.8%; branch 3 at q = (0, 1/9, 0), ×2, 28 cm⁻¹, 4.8 km/s, 6.9 ps, 2.5%; branch 1 at q = (1/13, 0, 0), ×2, 12 cm⁻¹, 3.9 km/s, 9.0 ps, 1.9%; branch 2 at q = (0, 1/9, 1/11), ×2, 10 cm⁻¹, 2.4 km/s, 17 ps, 1.4%; branch 1 at q = (1/13, 1/9, 0), ×2, 11 cm⁻¹, 3.2 km/s, 9.5 ps, 1.4%; branch 2 at q = (0, 1/9, 0), ×2, 21 cm⁻¹, 4.0 km/s, 5.3 ps, 1.3%; branch 2 at q = (0, 0, 1/11), ×2, 17 cm⁻¹, 4.0 km/s, 5.9 ps, 1.3%; branch 2 at q = (0, 1/9, 2/11), ×2, 22 cm⁻¹, 3.9 km/s, 7.1 ps, 1.1%. The modes nearest Γ also stand for the longer waves that the mesh misses, so their shares, and those of the lowest frequencies, depend on the mesh. The four-phonon rates are sampled at random, so the lifetime and share of a mode that is scattered mostly that way can be far off.", "It would be 33% higher without four-phonon scattering, the same with one isotope of each element, and 1% lower by relaxation times, which treat every collision as resisting the flow. Tunnelling between modes gives 40% of it, or 0.43 W/(m K), which is left out of the shares of the heat above. Our own correction for the longest sound waves, which phono3py's mesh samples poorly, gives 7% of the conductivity. In grains of 100 nm, whose walls scatter every phonon, it is 1.03 W/(m K), or 94% as much. That includes 0.43 W/(m K) of tunnelling, which was calculated again with the walls' scattering added to the modes' widths. Of the heat in those grains, tunnelling aside, half is carried below 41 cm⁻¹ and nine tenths below 191, and the lowest three branches carry 80%. With tunnelling, the conductivity within such a grain is 0.86 W/(m K) along a, 1.05 along b and 1.02 along c. Tunnelling isn't calculated again for the mean values without four-phonon scattering and with one isotope of each element, but is held at 0.43 W/(m K).", "By the fitted force constants, the lowest optical mode at Γ is 87 cm⁻¹, with 100% of its kinetic energy on F (54% on F3 and 43% on F1); and the lowest mode of the waves that double the cell, at q = (0, 1/2, 1/2), is 18 cm⁻¹, moving the atoms mostly along a, with 47% of its kinetic energy on W, 29% on Sr and 24% on F. Under 40 cm⁻¹ the fit can be off by tens of cm⁻¹, and can hide a weak instability. A mode can be low because its atoms are heavy, so these shares needn't show which atom is held most loosely.", "At 600 K its phonons are strongly damped. Heat then also shifts their frequencies, which is left out, and can change the value by a third or more.", "A separate calculation of its harmonic spectrum, by frozen waves, found no imaginary mode at its own wavevectors.", "The remaining notes are on the crystal's structure and ground state.", "The crystal's relaxation moved far from the starting structure."]}, "run_times": {"this_property": ["Drawing of randomly displaced supercells: 2 s on 4 vCPUs (AMD EPYC).", "r²SCAN+U single point, 90 runs (spin-polarised): from 17 s (48 atoms, 4 k-points) to 93 s (80 atoms, 4 k-points) on 16 vCPUs, summing to 56 min.", "PBEsol+U single point, 4 runs (16 atoms, spin-polarised): from 9 s (24 k-points, light settings) to 17 s (40 k-points) on 4 vCPUs (AMD EPYC), summing to 54 s.", "PBEsol+U single point (16 atoms, 168 k-points, spin-polarised): 14 s on 16 vCPUs (AMD EPYC).", "PBEsol+U search for the lowest filling of the orbitals, 2 runs (16 atoms, 12 k-points, spin-polarised, light settings): 10 to 43 s each on 4 vCPUs (AMD EPYC).", "PBEsol+U relaxation (16 atoms, 40 k-points, spin-polarised, 7 steps): 18 s on 16 vCPUs (AMD EPYC).", "PBEsol+U single point with band energies, 2 runs (16 atoms, 168 k-points, spin-polarised): 16 s (bands at 30 k-points) and 28 s (bands at 145 k-points) on 16 vCPUs (AMD EPYC).", "PBEsol+U DFPT permittivity and Born charges with their ground state (16 atoms, 48 k-points, further k-points of its own for the field's response, spin-polarised): 30 s on 16 vCPUs (AMD EPYC).", "phono3py and FourPhonon, phonon Boltzmann transport with three-phonon scattering and randomly sampled four-phonon processes, after a fit of force constants to given forces (8 atoms, 1,287 three-phonon q-points): 8.2 min on 16 vCPUs (AMD EPYC).", "Together these used 18 vCPU-hours."]}}